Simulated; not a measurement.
{"formula": "MnSb2H4F16", "space_group": "P-1", "property": "magnetic ground state among collinear orders", "method": {"name": "r²SCAN+U+rVV10 (U = 1.7 eV on Mn)", "program": "dft", "known_error": "On oxides and halides with a U in our tests, it told rightly whether a magnet has a net moment or is an antiferromagnet in 158 of 184, missed measured ordered moments by 0.3 μB on average, and gave an order to 10 of 11 that really have none. Its competing phases and elements may have used any of our builds. Put on one zero, their energies agreed within 0.13 meV per atom in nine of ten, but about one magnetic run in fifty ended in another state."}, "notes": ["The moments are spins alone, and a site's is that within a sphere whose radius is about 0.4 of its atom's shortest bond.", "The values with spin–orbit coupling rest on a further run, with no atom moved and the spins started along c. All the others leave it out.", "In our tests on five chlorides and bromides, the gap in r²SCAN with a U was up to 1.5 eV too narrow. We have tested no fluoride, whose gap may be several eV too narrow."], "caution": "Some of these results are doubtful; see the notes after them.", "values": {"magnetic_order": "ferromagnetic", "kind_of_order_is_decided_in_this_method": false, "net_moment_μB_per_formula_unit": 5.0, "magnetisation_T": 0.22, "site_moments_μB": {"Mn": 4.27}, "with_spin_orbit": {"sizes_of_spin_moments_μB": {"Mn": 4.27}, "net_spin_moment_μB_per_formula_unit": 5.0}, "without_it_on_the_same_k_points": {"sizes_of_spin_moments_μB": {"Mn": 4.27}, "net_spin_moment_μB_per_formula_unit": 5.0}, "list_of_orders": [{"order": "spins opposed in all of the Mn–Mn pairs at 5.05 Å, all at 5.87 Å and none at 9.14 Å", "energy_meV_per_magnetic_atom": -0.4}, {"order": "spins opposed in all of the Mn–Mn pairs at 5.05 Å, all at 5.87 Å and all at 9.14 Å", "energy_meV_per_magnetic_atom": -0.4}, {"order": "spins opposed in all of the Mn–Mn pairs at 5.05 Å, none at 5.87 Å and none at 9.14 Å", "energy_meV_per_magnetic_atom": -0.4}, {"order": "spins opposed in all of the Mn–Mn pairs at 5.05 Å, none at 5.87 Å and all at 9.14 Å", "energy_meV_per_magnetic_atom": -0.4}, {"order": "parallel spins", "energy_meV_per_magnetic_atom": 0}]}, "structure": {"cell": {"a": 5.049, "b": 5.874, "c": 9.14, "alpha": 89.61, "beta": 91.03, "gamma": 91.38}, "sites": [["Mn", "1a", 0, 0, 0], ["Sb", "2i", 0.4814, 0.7346, 0.7381], ["H", "2i", 0.061, 0.7416, 0.2426], ["H", "2i", 0.0243, 0.748, 0.4625], ["F", "2i", 0.087, 0.2511, 0.6229], ["F", "2i", 0.1416, 0.7524, 0.146], ["F", "2i", 0.1695, 0.7434, 0.6185], ["F", "2i", 0.2174, 0.2452, 0.1275], ["F", "2i", 0.3269, 0.9657, 0.8599], ["F", "2i", 0.321, 0.5196, 0.8614], ["F", "2i", 0.3556, 0.4887, 0.3704], ["F", "2i", 0.3594, 0.0305, 0.37]], "relaxed_in": "r²SCAN+U+rVV10 (U = 1.7 eV on Mn)", "starting_structure": "a guess, made by putting other elements into another crystal's structure, and relaxing or resizing it with learned potentials"}, "ground_state": {"method": "r²SCAN+U+rVV10", "program": "dft", "energy_above_hull_meV_per_atom": 0}, "notes_on_the_results": {"notes": ["By their coarse meshes of k-points, the list's energies can be several meV off.", "The lowest orders that were compared lie within 1 meV per magnetic atom of each other, so in this method the crystal would order only below about 10 K, if at all, unless other pairs of spins couple more strongly.", "The magnetic order is undecided, since the lowest states are too close to rank with confidence. One of them has opposed spins and no net moment, and the values are for another.", "No state is clearly lower than this one, of those found from 12 collinear starts. The list's distances and energies, per Mn, are from rougher runs with fewer k-points, on the structure relaxed from parallel spins. With the full k-points, and relaxed only where that promised a gain, the best other state lies 0.4 meV per Mn lower. That is so slight that parallel spins are shown by convention. The gap depends on the order: in r²SCAN+U+rVV10 and on the same k-points, another state, with opposed spins and no net moment, has a gap that is 0.06 eV wider. The list leaves out further states, from 0.0 up."]}}